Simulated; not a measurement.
{"material": "amorphous Si₈₁Zr₁₉ oxide", "nominal_atomic_percent": {"O": 66.67, "Si": 27.0, "Zr": 6.33}, "how_its_cells_were_made": "The learned potential PET-MAD-S 1.6 cooled 6 melts of about 100 atoms (starting temperature 4100 to 4500 K) at 90 to 99 K/ps, with its pressure corrected to DFT's, to 45% of their starting temperature, and then to 300 K in a few ps. VASP, in r²SCAN+rVV10 without spin, then relaxed each glass's atoms and volume at 0 K. Springs kept the hot anions from pairing. So fast a quench leaves more disorder than a real glass has, and the composition may really crystallise or unmix.", "cell": "Number 4 of 6. One cell's values scatter about the glass's.", "atoms_in_the_cell": {"O": 66, "Si": 27, "Zr": 6}, "structure": {"method": "A learned potential's quench, last relaxed in r²SCAN+rVV10 by our DFT code.", "cubic_cell_side_angstrom": 11.314, "positions_angstrom": {"O": [[2.72, 8.31, 6.32], [5.15, 2.62, 9.45], [9.67, 3.17, 7.8], [0.78, 11.09, 9.39], [0.12, 5.06, 3.47], [4.06, 6.1, 6.35], [5.95, 1.93, 7.16], [6.67, 6.69, 7.1], [10.67, 4.73, 5.92], [8.76, 9.72, 2.87], [4.4, 10.45, 6.57], [5.57, 4.53, 7.74], [8.46, 8.49, 0.12], [7.96, 0.94, 2.54], [1.32, 7.26, 10.44], [1.57, 6.08, 5.45], [1.85, 10.46, 2.85], [10.33, 9.3, 9.85], [9.65, 6.28, 11.15], [6.04, 8.71, 2.3], [6.32, 11.17, 4.35], [2.37, 8.88, 0.84], [0.98, 3.19, 7.4], [8.24, 1.65, 9.45], [11.3, 4.5, 0.86], [8.64, 0.88, 5.04], [5.61, 8.11, 4.79], [2.17, 2.02, 9.43], [3.76, 2.63, 1.16], [7.17, 10.71, 7.42], [11.08, 8.72, 0.9], [10.77, 10.65, 4.99], [3.49, 2.97, 7.37], [6.67, 4.36, 2.6], [7.32, 6.36, 1.09], [2.07, 0.68, 7.12], [3.36, 9.48, 9.15], [2.2, 2.14, 3.23], [10.57, 7.22, 4.73], [6.89, 10.66, 0.93], [0.64, 9.24, 7.65], [5.72, 8.49, 8.6], [7.34, 6.67, 9.78], [5.2, 8.86, 11.12], [5.47, 10.96, 9.68], [6.08, 4.9, 5.17], [10.64, 1.19, 3.22], [4.25, 10.49, 1.63], [10.86, 1.94, 9.81], [9.78, 10.67, 7.8], [5.24, 4.92, 0.4], [9.32, 3.87, 10.38], [5.11, 6.37, 2.67], [2.34, 4.52, 2.13], [2.0, 6.35, 8.03], [1.15, 1.08, 0.39], [6.67, 2.47, 4.33], [2.73, 4.97, 10.16], [0.17, 5.13, 9.59], [4.36, 3.58, 3.63], [9.47, 10.81, 0.66], [10.83, 2.03, 5.69], [3.56, 8.45, 3.17], [1.12, 6.74, 1.73], [8.39, 9.27, 5.79], [8.31, 8.46, 8.21]], "Si": [[10.46, 4.92, 10.83], [11.07, 10.06, 8.65], [2.57, 6.74, 6.55], [9.85, 9.34, 0.05], [7.36, 1.06, 4.05], [2.15, 2.14, 7.75], [5.6, 9.72, 1.13], [6.07, 5.53, 1.65], [0.87, 5.19, 2.05], [2.99, 9.58, 2.16], [7.0, 7.52, 8.45], [1.59, 5.93, 9.52], [8.26, 10.86, 1.78], [0.92, 1.21, 10.13], [4.88, 9.45, 9.64], [10.23, 0.88, 4.76], [8.51, 9.8, 7.34], [3.2, 3.21, 2.58], [8.16, 6.92, 11.16], [5.01, 3.04, 7.84], [5.57, 5.62, 6.53], [9.5, 2.65, 9.33], [10.85, 3.31, 6.69], [1.14, 7.88, 0.6], [0.07, 5.81, 4.92], [5.93, 3.84, 3.95], [5.07, 7.86, 3.29]], "Zr": [[5.96, 9.85, 5.74], [2.56, 9.99, 7.4], [4.03, 3.67, 10.84], [6.59, 0.91, 8.73], [1.04, 0.86, 2.34], [9.81, 9.04, 4.41]]}}, "density": {"method": "The volume that VASP's r²SCAN+rVV10 gave after the learned potential's quench.", "known_error": "It was 4% from the measured density (root mean square) in 45 oxide glasses and dense films.", "g_per_cm3": 2.71}, "thermal_conductivity": {"method": "Calculated by the harmonic theory of Allen and Feldman, in r²SCAN+rVV10 without spin, by our plane-wave PAW DFT code. That relaxed the cell's atoms again at its volume, to 0.003 eV/Å, and found its force constants by perturbation theory, at 500 eV and Γ. They were interpolated to 4×4×4 wavevectors, with the long-ranged forces of the Born charges. A mode's diffusivity sums its couplings to the others by the heat flux, and we gave that sum's delta function a Gaussian's standard deviation of 1.4 meV, which is four spacings of the lower half of the modes. The modes have Bose–Einstein statistics, and the structure is frozen at every temperature. Anharmonicity, the long free paths of sound waves, any electrons' heat and a film's interfaces are left out.", "known_error": "It usually reads low, and it failed its check on films. For about 55 bulk oxide glasses at room temperature, it gave a median 0.8 of the measured value, and 0.65 to 1.1 for eight in ten. About a quarter of those were measured as diffusivities, which we multiplied by our own heat capacities. For 19 oxide and nitride films the median was 0.8 too, but that range was 0.5 to 1.6, and it predicted the changes between one laboratory's films no better than assuming none. In–Zn and In–Ga–Zn oxides read 0.45 to 0.75, and no oxide of Hf or Zr could be checked. Other temperatures are nearly unchecked, and the cold values can be much lower still, as Si₃N₄'s was at 100 K.", "at_300_k_w_per_m_k": 0.789, "along_x_y_and_z_at_300_k_w_per_m_k": [0.847, 0.739, 0.78], "by_temperature_w_per_m_k": {"100 K": 0.428, "150 K": 0.57, "200 K": 0.666, "250 K": 0.736, "300 K": 0.789, "400 K": 0.862, "500 K": 0.909, "600 K": 0.939}}, "dielectric_response": {"method": "Perturbation theory in r²SCAN+rVV10 by our DFT code, on a shifted 2×2×2 mesh, with the ions' part from the harmonic modes at Γ. One soft mode can dominate that part in a cell.", "known_error": "These weren't themselves checked against measurements. In 356 oxide cells both constants were a median 2% above those of a method in VASP, whose static constant erred by about 25% against measured oxides. That one was 1.6 to 1.8 times too high for five of nine films with much La or Zr, and only 0.4 to 0.6 of the four highest measured constants, those of Nb₂O₅, SrTa₂O₆, LaLuO₃ and a bismuth borate.", "electronic_dielectric_constant": 2.46, "static_dielectric_constant": 5.6, "mean_born_charges_e": {"O": -1.76, "Si": 3.36, "Zr": 4.2}}, "run_times": ["r²SCAN+rVV10 relaxation, perturbation theory with a field and Allen–Feldman sums in our DFT code (99 atoms): 467 s on 16 vCPUs (AMD EPYC)."]}